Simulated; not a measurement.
{"formula": "KMoO(P2O7)", "space_group": "P2_1/c", "property": "magnetic ordering temperature, exchange couplings and magnons", "method": {"name": "r²SCAN+U (U = 2.7 eV on Mo) fit to collinear orders' energies, with a classical Monte Carlo", "program": "The DFT code and UppASD 6.0.2", "known_error": "On oxides and fluorides with a U it was mostly too low, and came within a quarter of the measured ordering temperature for 7 of 9 in our first test but only 1 of 11 in a second, where it gave 0.1 to 2 times the measured one, and it was far too high for a ferromagnetic iodide."}, "notes": ["The couplings are from the energies of collinear orders, with the relaxed crystal held. 14 runs were made, in cells of up to 96 atoms. The k-meshes have 6 to 12 points.", "The magnons are from linear spin-wave theory without anisotropy.", "The Curie–Weiss temperature is much rougher than an ordering temperature, and can have the wrong sign where couplings compete.", "A coupling's neighbours are the number of such pairs that an atom of its first site has, on average.", "With the same couplings, quantum spins S would have mean-field and Curie–Weiss temperatures (S + 1)/S times as large as these classical ones.", "With a U the couplings and magnons may still be too strong. Classical spins order too low, which can hide that in the temperature.", "The remaining notes are on the crystal's structure and ground state.", "The gap in r²SCAN+U may be too narrow, but a U on Mo or W can also open a gap in a crystal that is really a metal.", "r²SCAN+U can choose the wrong magnetic order, or give one to a crystal that really has none.", "A U can give moments to a compound with one d electron that really has none, as it does the metal SrVO₃, and VO₂, whose ions really pair."], "caution": "Some of these results are doubtful; see the notes after them.", "values": {"neel_temperature_K": 0.9, "mean_field_temperature_K": 3.9, "curie_weiss_temperature_K": -3.2, "model_keeps_the_order": true, "magnon_bandwidth_meV": 2.2, "fastest_magnon_speed_km_per_s": 1.4, "slowest_magnon_speed_km_per_s": 0.13, "mean_spins_with_what_they_induce_μB": {"Mo": 1.0}, "chief_couplings": [{"pair": "Mo–Mo", "distance_Å": 5.09, "neighbours": 2, "spins": "opposed", "J_meV": -0.49}, {"pair": "Mo–Mo", "distance_Å": 5.39, "neighbours": 1, "spins": "opposed", "J_meV": 0.05}, {"pair": "Mo–Mo", "distance_Å": 5.42, "neighbours": 1, "spins": "parallel", "J_meV": 0.06}, {"pair": "Mo–Mo", "distance_Å": 6.19, "neighbours": 2, "spins": "parallel", "J_meV": 0.01}, {"pair": "Mo–Mo", "distance_Å": 6.99, "neighbours": 2, "spins": "parallel", "J_meV": 0.0}, {"pair": "Mo–Mo", "distance_Å": 7.07, "neighbours": 2, "spins": "opposed", "J_meV": 0.0}, {"pair": "Mo–Mo", "distance_Å": 7.92, "neighbours": 2, "spins": "opposed", "J_meV": 0.0}]}, "structure": {"cell": {"a": 5.087, "b": 11.756, "c": 12.546, "beta": 112.85}, "sites": [["K", "4e", 0.1743, 0.1325, 0.449], ["Mo", "4e", 0.4064, 0.1191, 0.1669], ["P", "4e", 0.1118, 0.0638, 0.865], ["P", "4e", 0.1168, 0.6936, 0.8516], ["O", "4e", 0.0418, 0.2116, 0.1147], ["O", "4e", 0.0693, 0.1749, 0.7854], ["O", "4e", 0.1451, 0.5868, 0.9179], ["O", "4e", 0.1864, 0.5289, 0.6457], ["O", "4e", 0.2417, 0.5283, 0.3155], ["O", "4e", 0.2989, 0.1052, 0.9833], ["O", "4e", 0.407, 0.7369, 0.8571], ["O", "4e", 0.4904, 0.133, 0.3094]], "relaxed_in": "r²SCAN+U (U = 2.7 eV on Mo)", "starting_structure": "a measured one from the Crystallography Open Database"}, "ground_state": {"method": "r²SCAN+U", "program": "dft", "energy_above_hull_meV_per_atom": 0, "magnetic_order": "antiferromagnetic"}, "notes_on_the_results": {"notes": ["They are fitted to E = −Σ J e·e over pairs of unit vectors, so a positive J favours parallel spins. There are 7 couplings, out to 7.9 Å, which take in those of longer bonds. The fit misses the energies by 0.00 meV per spin, where those energies span 1.1 meV per spin.", "All of one atom's couplings add up to: Mo +1.02 meV. In such a sum each counts as positive where it favours this order. In the model, parallel spins lie 0.93 meV per spin above this order, with the structure held.", "In the model this order is stable against every small turn, so no spiral, canting or other order lies lower.", "In one direction its order has next to no stiffness, since its layers or chains are hardly coupled or since couplings cancel, and a lone layer or chain of such spins never quite orders. So the Monte Carlo's figure is only an estimate: the temperature at which the order spreads across the finite sample that was simulated, or across one of its layers. Whether and where the real crystal orders would depend on its anisotropy and on quantum fluctuations, which are left out."]}, "run_times": {"this_property": ["r²SCAN+U single point, 14 runs (spin-polarised): from 19 s (48 atoms, 12 k-points) to 38 s (96 atoms, 6 k-points) on 16 vCPUs (AMD EPYC), summing to 6.4 min.", "UppASD, classical Heisenberg Monte Carlo temperature scan with the model's ground state and spin waves (8 spins and 48 couplings per cell, supercells of some thousands of spins): 56 s on 16 vCPUs (AMD EPYC).", "Together these used 2.0 vCPU-hours."]}}